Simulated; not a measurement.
{"title": "Selective deposition: binding and first reactions of Hf(MeCp)₂Me(OMe) [methoxo(methyl)bis(methylcyclopentadienyl)hafnium] on bare C54-TiSi₂(001)", "notation": "A star marks what is bound to the surface. MeCp is methylcyclopentadienyl, Me is methyl and OMe is methoxo.", "series": [{"series": "Selective deposition: Hf(MeCp)₂Me(OMe) [methoxo(methyl)bis(methylcyclopentadienyl)hafnium] on each surface", "what_changes": "the surface"}, {"series": "Selective deposition: each precursor on bare C54-TiSi₂(001)", "what_changes": "the precursor"}], "method": {"slab": "The slab was cut from the bulk crystal, with 4 atomic layers. The lowest 2 are held at the bulk's places. For this record DFT relaxed all but the 48 held atoms of the slab's 96 (Ti₃₂Si₆₄), in a periodic cell of 12.55 by 12.62 Å at 98° (1.57 nm²) that is 30 Å high.", "dft": "Plane-wave PAW DFT, with a cutoff of 540 eV (around which the plane waves fade out), a 3×3 mesh of k-points centred on Γ, Gaussian smearing of 0.2 eV and a dipole correction. Each gas is one molecule in a box, at the same cutoff. Structures were converged on r²SCAN+rVV10's own forces, to 0.03 eV/Å unless a doubt says otherwise, by our optimiser, in which a learned potential only chooses the next point. Each energy is then a single point with a search for lower electronic states, magnetic ones included. The values in optB88-vdW, rev-vdW-DF2 and RPBE are such single points on r²SCAN+rVV10's structures, and not those methods' own minima or saddles. RPBE has no dispersion term, so can put a state that dispersion binds, as it does a large adsorbed molecule, far too high.", "search_for_poses": "Poses of the whole molecule were proposed by the learned potential PET-MAD-S 1.6.0 and another learned potential, from 240 starts and by brief heating. DFT relaxed 7 of the lowest. The bound state is the lowest that stayed whole, of those and of the reactions' own starts, and a lower one may exist.", "search_for_reactions": "The sorts of reaction were chosen by rule, from the molecule's groups and the face's sites. Each was searched with the potential PET-MAD (PET-MAD-S 1.6, learned from r²SCAN without spin), with D3(BJ) added, from many docked starts at a few sites of each kind and from the lowest poses, by climbing from half-made bonds and by driving them. DFT followed the likeliest paths of the likeliest sorts, going by their tops and by how firmly their products are held. A product is its own path's, and a lower one may lie at another site. A saddle has a negative curvature in DFT, and was followed down on both sides. No barrier was searched for between the gas, the bound state and a path's own start. A lower path, or another reaction altogether, may exist.", "warnings": "The optimiser's points go through the program's interface for dynamics, which can warn of a trajectory's energy whenever the search jumps to an unrelated structure. A real change of electronic state at a given structure shows against its single point, and is then listed as a doubt.", "states": "All of these are r²SCAN+rVV10's, unless a key names another method. An atom's number is its place in the cell, and a bonded neighbour is any atom within about 1.3 times the sum of the covalent radii, which at a saddle can be a mere contact. Energies count from the surface before the step, with any arriving gas far away. An imaginary wavenumber is from DFT's curvature along a direction that the optimiser's model gave, so its size is a lower limit. Atoms' moments are Hirshfeld's. Where a molecule has no bound empty level, its LUMO is a state of its box. A d band's centre is taken from 10 eV below the Fermi level to 5 eV above. The dipole is the whole cell's, and is positive where its positive end is on top. Lists of vibrations hold the other atoms still, and so can give a smaller imaginary one. Positions are those of the molecule and the atoms that hold it, with the vacuum along +z."}, "known_errors": ["This method's transition states missed our check against measurements: r²SCAN+rVV10 put 18 of 19, mostly of small molecules on silicon and metals, lower against the gas than experiments do, and was off by 0.38 eV on average (76% of their mean size, or 3.7 decades in a rate at 250 °C), and rev-vdW-DF2 by 0.30 eV (59%). A second check judged r²SCAN+rVV10's mean errors by pass marks that we fixed beforehand. Its measurements are mostly of small molecules, and its desorptions mostly of weakly bound ones, near 200 K. The 55 free-energy barriers to desorption from metals were 22% off, mostly too high, which passes, but is no better than guessing one value for all (rev-vdW-DF2 was 30% off, mostly too low, and misses). Without Au and Ag r²SCAN+rVV10's error is 32%, which would miss. The 31 on bare oxides and graphite were 18% off, which passes (rev-vdW-DF2 was 29% off, and misses). The 20 prefactors of desorption were 1.5 decades off, mostly too high, which only just passes, but is no better than guessing one value for all. The 16 free-energy barriers to a first reaction on metals were 26% off, mostly too low, which misses (rev-vdW-DF2 was 26% off, mostly too low, and misses). The 14 free-energy barriers to a layer's decomposition on metals were 51% off, mostly too high, which misses, and is no better than guessing one value for all (rev-vdW-DF2 was 50% off, and misses). The worst was four times too high, in a perfect layer that left its fragments no free site, and 3 more layers gave no value. The 10 chances that a precursor reacts at a collision were 4.2 decades off, too high in 8, which misses, and is no better than guessing one value for all (rev-vdW-DF2 was 4.0 decades off, too high in 8, and misses). About half of those references are our estimates from the dose that saturates a face, whereas the calculation is for its best site. The 12 chances that H₂ or CH₄ reacts at a collision with a metal were 1.6 decades off, too high in 12, which passes (rev-vdW-DF2 was 1.0 decades off, too high in 10, and passes). The 43 full layers' densities were 27% off, which misses. On metals the outcome was right for 42 of 43 molecules that react on heating, and 18 of 27 that leave whole, which misses. Another 5 of its slowest cases hadn't ended. No rate was checked for a precursor of Mo, Ru or Hf, on a native oxide, or for any precursor on a layer.", "In r²SCAN+rVV10, 39 bound states moved by 0.02 eV on average (1% of the binding), and by 0.2 eV at most. The tops of 34 fastest reactions moved by 0.11 eV (11% of the barrier): four were lower by 0.1 to 0.5 eV, and three were higher, the worst by 0.8 and 1.2 eV. Once a slower reaction's top fell by 0.5 eV, which made it the fastest. Both searches share their potentials and their rules for sites, so they can miss the same path.", "Outside the rates, energies are electronic ones, extrapolated to no smearing, with no zero-point, thermal or entropy terms and no spin–orbit coupling. They hold for this slab and coverage, and the slab's size wasn't varied for this case.", "The face is one ideal slab, without steps, defects or impurities other than any that its description names, and it carries one such molecule in each cell.", "These are calculated steps on ideal slabs, and no forecast of whether or where a film grows, even where the methods agree. A rule that we built on such steps called 22 of 50 published cases of selective deposition rightly (44%), where always saying “no selectivity” gets 25.", "The TiSi₂(001) slab isn't in its lowest form. The values here count from the slab as it was prepared, unless they say otherwise. We didn't test whether a state has taken a lower form."], "doubts": ["Some of these results are doubtful; see the notes after them."], "binding": {"value": {"quantity": "adsorption energy, which is negative where it binds. With its sign turned it's the barrier to desorption, if none lies in the way of adsorption", "eV": {"r²SCAN+rVV10": -1.81, "optB88-vdW": -1.81, "rev-vdW-DF2": -1.71, "RPBE": 0.63}, "agreement": "The slab's 3 methods with dispersion agree on the sign, and span 0.10 eV, or 6% of r²SCAN+rVV10's value. RPBE, without dispersion, has the opposite sign to r²SCAN+rVV10."}, "relaxed_poses_above_the_lowest_in_r²SCAN+rVV10_eV": "0.00, 0.02, 0.67, 0.70, 0.74, 0.76, 0.87. These are the relaxations' own energies, before any search for a lower magnetic state.", "held_by": "1 bond between its O and the face's Ti and 1 bond between its C and the face's Ti", "shortest_distances_Å": {"its O to the face's Ti": 2.02, "its C to the face's Ti": 2.64}, "its_most_stretched_bond": "Hf–O, by 13%", "states": {"the surface alone": {"bonded_neighbours_Å": {"Ti73": "8 Si at 2.51 to 2.86", "Ti77": "8 Si at 2.51 to 2.86"}, "bader_charges_e": {"Ti73": 1.23, "Ti77": 1.23}, "work_function_eV": 3.84, "d_band_centres_from_the_fermi_level_eV": {"Ti73": 0.67, "Ti77": 0.67}, "dipole_e_Å": 0.05}, "the free molecule": {"bonded_neighbours_Å": {"Hf97": "O129 1.93, 11 C at 2.26 to 2.56", "H126": "C124 1.09", "O129": "C128 1.39, Hf97 1.93"}, "bader_charges_e": {"Hf97": 2.27, "H126": -0.04, "O129": -1.24}, "homo_lumo_gap_eV": {"r²SCAN+rVV10": 4.4}}, "the bound molecule": {"bonded_neighbours_Å": {"Ti73": "O129 2.02, 8 Si at 2.61 to 3.08", "Ti77": "H126 2.12, 8 Si at 2.56 to 2.86, C124 2.64", "Hf97": "O129 2.18, 11 C at 2.33 to 2.71", "H126": "C124 1.11, Ti77 2.12", "O129": "C128 1.43, Ti73 2.02, Hf97 2.18"}, "bader_charges_e": {"Ti73": 1.41, "Ti77": 1.28, "Hf97": 2.18, "H126": -0.09, "O129": -1.26, "sum over the atoms from the gas": -0.3}, "work_function_eV": 2.91, "dipole_e_Å": 0.85}}, "vibrations": {"method": "r²SCAN+rVV10, harmonic, with imaginary wavenumbers written as negative", "moving_atoms": "C14H20HfO", "zero_point_energy_less_the_reactants_eV": 0.06, "wavenumbers_per_cm": [3248, 3235, 3230, 3222, 3219, 3210, 3206, 3148, 3109, 3084, 3073, 3050, 3040, 3025, 3014, 2974, 2963, 2930, 2836, 2834, 1537, 1530, 1527, 1523, 1495, 1486, 1476, 1461, 1458, 1453, 1441, 1439, 1432, 1423, 1411, 1399, 1393, 1384, 1352, 1273, 1266, 1266, 1254, 1175, 1157, 1097, 1091, 1085, 1071, 1065, 1062, 1052, 1042, 1041, 1007, 995, 991, 958, 954, 936, 917, 880, 872, 868, 863, 834, 815, 806, 779, 764, 662, 644, 621, 615, 612, 607, 562, 462, 452, 404, 386, 349, 342, 326, 305, 292, 287, 278, 275, 266, 256, 246, 238, 228, 224, 214, 188, 173, 158, 136, 130, 95, 80, 61, 56, 47, 38, 28]}, "positions_Å": "Ti73 0.50 2.43 12.66; Ti77 5.02 3.84 12.48; Hf97 2.23 3.02 15.74; C98 1.31 4.43 17.63; C99 0.53 4.84 16.53; C100 -0.95 4.81 16.41; C101 1.41 5.46 15.60; C102 2.71 5.49 16.16; C103 2.66 4.83 17.40; H104 0.94 3.94 18.51; H105 -1.27 4.56 15.39; H106 -1.35 5.81 16.63; H107 -1.41 4.12 17.11; H108 1.08 5.87 14.66; H109 3.58 5.93 15.70; H110 3.49 4.68 18.07; C111 1.84 0.51 16.34; C112 3.21 0.51 16.01; C113 3.88 -0.45 15.10; C114 3.86 1.38 16.93; C115 2.90 1.87 17.84; C116 1.63 1.35 17.46; H117 1.09 -0.06 15.81; H118 4.43 -1.21 15.68; H119 4.64 0.04 14.47; H120 3.12 -1.00 14.53; H121 4.92 1.59 16.95; H122 3.09 2.50 18.69; H123 0.70 1.50 17.98; C124 4.39 3.52 15.02; H125 4.87 2.67 14.50; H126 4.34 4.43 14.40; H127 5.06 3.79 15.84; C128 -0.73 1.88 15.33; O129 0.41 2.44 14.68; H130 -0.78 0.80 15.16; H131 -1.65 2.33 14.94; H132 -0.69 2.07 16.41"}, "reactions": [{"sort": "scission of one of its C–H bonds", "equation": "Hf(MeCp)₂Me(OMe) → C₁₄H₁₉HfO* + H*, by C–H scission", "reacting_bonds": {"where_the_path's_search_began": "at a C bonded to one C and three H, over one Ti atom", "bonds_to_break": ["C113–H120"], "pairs_that_the_search_drew_together": ["H120–Ti77", "C113–Ti77"]}, "outcome": "Two saddles were found on the path.", "doubts": ["Some of these results are doubtful; see the notes after them."], "values": [{"quantity": "barrier, from the bound molecule to the highest saddle", "eV": {"r²SCAN+rVV10": 0.22, "optB88-vdW": 0.24, "rev-vdW-DF2": 0.23, "RPBE": 0.51}, "agreement": "The slab's 3 methods with dispersion span 0.02 eV, or 9% of r²SCAN+rVV10's value."}, {"quantity": "energy of the highest saddle, from the reactants apart", "eV": {"r²SCAN+rVV10": -1.58, "optB88-vdW": -1.57, "rev-vdW-DF2": -1.48, "RPBE": 1.14}, "agreement": "The slab's 3 methods with dispersion agree on the sign, and span 0.10 eV, or 6% of r²SCAN+rVV10's value. RPBE, without dispersion, has the opposite sign to r²SCAN+rVV10."}, {"quantity": "largest rise to a saddle on the path itself, between the two states that give it in r²SCAN+rVV10", "definition": "The energy of saddle 2 less that of intermediate 1. It's the path's largest rise from a minimum to a later saddle.", "eV": {"r²SCAN+rVV10": 0.72, "optB88-vdW": 0.73, "rev-vdW-DF2": 0.7, "RPBE": 0.76}, "agreement": "The slab's 3 methods with dispersion span 0.03 eV, or 4% of r²SCAN+rVV10's value."}, {"quantity": "reaction energy with all the products on the surface, from the reactants apart", "eV": {"r²SCAN+rVV10": -2.03, "optB88-vdW": -1.99, "rev-vdW-DF2": -1.92, "RPBE": 0.89}, "agreement": "The slab's 3 methods with dispersion agree on the sign, and span 0.11 eV, or 5% of r²SCAN+rVV10's value. RPBE, without dispersion, has the opposite sign to r²SCAN+rVV10."}], "notes": ["Where two minima follow each other on the path, the saddle between them wasn't located. They can differ in conformation or in bonding."], "states": [{"state": "the path's start", "is": "a minimum", "energy_eV": -1.63, "lengths_Å": {"C113–H120": 1.1, "H120–Ti77": 2.3, "C113–Ti77": 2.75}, "bonded_neighbours_Å": {"Ti77": "8 Si at 2.54 to 2.86", "C113": "H118 1.09, H120 1.10, H119 1.10, C112 1.49", "H120": "C113 1.10"}, "bader_charges_e": {"Ti77": 1.24, "C113": -0.02, "H120": -0.02, "sum over the atoms from the gas": -0.23}, "work_function_eV": 2.83, "dipole_e_Å": 0.91, "other_bonds_since_the_reactants": "Ti73–O129, Ti79–C124 and Ti79–H126 formed"}, {"state": "saddle 1", "is": "a saddle", "energy_eV": -1.58, "lengths_Å": {"C113–H120": 1.1, "H120–Ti77": 2.26, "C113–Ti77": 2.68}, "imaginary_wavenumber_per_cm": 65, "bonded_neighbours_Å": {"Ti77": "8 Si at 2.54 to 2.87", "C113": "H118 1.09, H120 1.10, H119 1.10, C112 1.49", "H120": "C113 1.10"}, "bader_charges_e": {"Ti77": 1.24, "C113": -0.03, "H120": -0.02, "sum over the atoms from the gas": -0.28}, "work_function_eV": 3.0, "dipole_e_Å": 0.76, "other_bonds_since_the_reactants": "Ti73–O129, Ti79–C124, Ti79–H126, Si83–Hf97 and Si93–Hf97 formed"}, {"state": "intermediate 1", "is": "a minimum", "energy_eV": -2.45, "lengths_Å": {"C113–H120": 1.1, "H120–Ti77": 2.34, "C113–Ti77": 2.72}, "bonded_neighbours_Å": {"Ti77": "8 Si at 2.53 to 2.83", "C113": "H118 1.09, H120 1.10, H119 1.10, C112 1.49", "H120": "C113 1.10"}, "bader_charges_e": {"Ti77": 1.24, "C113": -0.03, "H120": -0.01, "sum over the atoms from the gas": -0.52}, "work_function_eV": 3.29, "dipole_e_Å": 0.5, "other_bonds_since_the_reactants": "Ti73–O129, Ti75–C101, Ti79–C124, Ti79–H126, Si83–Hf97 and Si93–Hf97 formed, and Hf97–C98, Hf97–C99, Hf97–C101 and Hf97–C102 parted"}, {"state": "intermediate 2", "is": "a minimum", "energy_eV": -2.45, "lengths_Å": {"C113–H120": 1.1, "H120–Ti77": 2.31, "C113–Ti77": 2.7}, "other_bonds_since_the_reactants": "Ti73–O129, Ti75–C101, Ti79–C124, Ti79–H126, Si83–Hf97 and Si93–Hf97 formed, and Hf97–C98, Hf97–C99, Hf97–C101 and Hf97–C102 parted"}, {"state": "saddle 2", "is": "a saddle", "energy_eV": -1.73, "lengths_Å": {"C113–H120": 1.56, "H120–Ti77": 1.82, "C113–Ti77": 2.3}, "imaginary_wavenumber_per_cm": 940, "bonded_neighbours_Å": {"Ti77": "H120 1.82, C113 2.30, 8 Si at 2.58 to 2.96", "C113": "H118 1.09, H119 1.10, C112 1.47, Ti77 2.30", "H120": "Si81 1.80, Ti77 1.82"}, "bader_charges_e": {"Ti77": 1.36, "C113": -0.27, "H120": -0.28, "sum over the atoms from the gas": -1.06}, "work_function_eV": 3.48, "dipole_e_Å": 0.33, "other_bonds_since_the_reactants": "Ti73–O129, Ti75–C101, Ti79–C124, Si81–H120, Si83–Hf97 and Si93–Hf97 formed, and Hf97–C98, Hf97–C99, Hf97–C101 and Hf97–C102 parted"}, {"state": "the path's end", "is": "a minimum", "energy_eV": -2.03, "lengths_Å": {"C113–H120": 2.25, "H120–Ti77": 1.96, "C113–Ti77": 2.19}, "bonded_neighbours_Å": {"Ti77": "H120 1.96, C113 2.19, 8 Si at 2.64 to 2.98", "C113": "H119 1.09, H118 1.10, C112 1.47, Ti77 2.19", "H120": "Si81 1.56, Ti77 1.96"}, "bader_charges_e": {"Ti77": 1.44, "C113": -0.34, "H120": -0.69, "sum over the atoms from the gas": -1.59}, "work_function_eV": 3.57, "dipole_e_Å": 0.26, "other_bonds_since_the_reactants": "Ti73–O129, Ti75–C101, Ti79–C124, Si81–H120, Si83–Hf97, Si88–Si90 and Si93–Hf97 formed, and Hf97–C98, Hf97–C99, Hf97–C101 and Hf97–C102 parted"}], "vibrations_at_its_top": {"method": "r²SCAN+rVV10, harmonic, with imaginary wavenumbers written as negative", "moving_atoms": "C14H20HfOSi2", "zero_point_energy_less_the_reactants_eV": 0.02, "wavenumbers_per_cm": [3257, 3244, 3237, 3223, 3214, 3212, 3205, 3156, 3104, 3094, 3091, 3054, 3049, 3047, 2997, 2983, 2946, 2867, 2859, 2777, 1538, 1535, 1527, 1523, 1491, 1485, 1473, 1461, 1460, 1459, 1457, 1439, 1437, 1421, 1414, 1395, 1394, 1374, 1345, 1273, 1266, 1265, 1236, 1175, 1162, 1139, 1100, 1096, 1077, 1063, 1052, 1044, 1039, 1022, 996, 983, 979, 962, 955, 922, 899, 875, 870, 865, 839, 829, 806, 790, 676, 663, 639, 615, 606, 602, 597, 594, 581, 476, 433, 383, 361, 355, 343, 326, 325, 306, 304, 283, 277, 273, 261, 259, 245, 236, 226, 225, 218, 213, 200, 199, 188, 176, 163, 147, 136, 131, 104, 93, 66, 64, 47, 43, 34, -86]}, "positions_Å": {"saddle 1": "Ti73 0.45 2.41 12.58; Ti77 5.05 3.91 12.40; Ti79 1.38 6.93 12.57; Hf97 0.82 4.53 15.31; C98 -0.98 4.42 17.19; C99 -1.90 4.08 16.18; C100 -2.72 2.84 16.08; C101 -2.01 5.20 15.33; C102 -1.19 6.23 15.80; C103 -0.54 5.76 16.96; H104 -0.72 3.81 18.04; H105 -2.51 2.29 15.16; H106 -3.78 3.10 16.04; H107 -2.57 2.18 16.93; H108 -2.74 5.26 14.53; H109 -1.11 7.22 15.37; H110 0.07 6.36 17.62; C111 2.69 2.88 16.09; C112 3.46 4.03 15.83; C113 4.73 4.07 15.06; C114 3.01 5.05 16.72; C115 2.03 4.49 17.57; C116 1.82 3.15 17.17; H117 2.80 1.94 15.56; H118 5.58 4.15 15.75; H119 4.80 4.96 14.41; H120 4.86 3.12 14.52; H121 3.42 6.04 16.78; H122 1.55 4.99 18.39; H123 1.16 2.45 17.64; C124 1.52 6.76 14.84; H125 2.53 6.97 14.43; H126 0.81 7.52 14.44; H127 1.60 7.11 15.87; C128 0.00 1.42 15.40; O129 0.21 2.56 14.57; H130 0.92 0.84 15.50; H131 -0.76 0.77 14.94; H132 -0.36 1.73 16.38", "the path's end": "Ti73 0.43 2.37 12.53; Ti75 -3.16 5.45 12.53; Ti77 4.90 3.87 12.63; Ti79 1.33 7.01 12.57; Si81 3.23 1.73 12.37; Hf97 1.15 4.59 14.82; C98 -1.79 3.86 16.22; C99 -3.04 3.89 15.65; C100 -4.07 2.83 15.77; C101 -3.18 5.17 14.99; C102 -2.00 5.90 15.20; C103 -1.08 5.07 15.92; H104 -1.41 3.04 16.82; H105 -4.24 2.30 14.82; H106 -5.04 3.23 16.06; H107 -3.78 2.09 16.52; H108 -4.14 5.61 14.70; H109 -1.87 6.95 15.00; H110 -0.45 5.53 16.68; C111 2.85 3.21 16.12; C112 3.70 4.22 15.58; C113 4.95 4.02 14.81; C114 3.21 5.45 16.08; C115 2.17 5.21 17.00; C116 1.93 3.82 17.02; H117 2.93 2.16 15.91; H118 5.41 3.07 15.09; H119 5.66 4.82 15.04; H120 3.70 2.62 13.57; H121 3.65 6.42 15.85; H122 1.66 5.95 17.60; H123 1.21 3.31 17.65; C124 1.13 7.06 14.75; H125 2.04 7.64 14.93; H126 0.37 7.76 14.35; H127 0.72 6.83 15.73; C128 0.27 1.47 15.40; O129 0.48 2.57 14.51; H130 0.96 0.66 15.16; H131 -0.76 1.11 15.30; H132 0.44 1.78 16.43"}, "notes_on_the_results": {"doubts": ["At saddle 1 none of the step's own bonds is clearly forming or breaking: each is either well beyond a bond's length or little changed by the unstable mode, in which H108 moves most. So it's either a very loose saddle or that of another motion on the way, such as a group's turning. Values that rest on it are this path's, and a better path may lie lower."]}}, {"sort": "scission of its Hf–OMe bond", "equation": "Hf(MeCp)₂Me(OMe) → Hf(MeCp)₂Me* + OMe*", "reacting_bonds": {"where_the_path's_search_began": "over one Ti atom", "bonds_to_break": ["Hf97–O129"], "pairs_that_the_search_drew_together": ["Hf97–Ti73", "O129–Ti73"]}, "outcome": "Two saddles were found on the path. The product has a lower form, which a learned potential found and DFT relaxed, and the way to it wasn't calculated. The reaction energy is that form's.", "doubts": ["Some of these results are doubtful; see the notes after them."], "values": [{"quantity": "barrier, from the bound molecule to the highest saddle", "eV": {"r²SCAN+rVV10": 0.22, "optB88-vdW": 0.24, "rev-vdW-DF2": 0.23, "RPBE": 0.5}, "agreement": "The slab's 3 methods with dispersion span 0.02 eV, or 9% of r²SCAN+rVV10's value."}, {"quantity": "energy of the highest saddle, from the reactants apart", "eV": {"r²SCAN+rVV10": -1.58, "optB88-vdW": -1.57, "rev-vdW-DF2": -1.48, "RPBE": 1.12}, "agreement": "The slab's 3 methods with dispersion agree on the sign, and span 0.10 eV, or 6% of r²SCAN+rVV10's value. RPBE, without dispersion, has the opposite sign to r²SCAN+rVV10."}, {"quantity": "largest rise to a saddle on the path itself, between the two states that give it in r²SCAN+rVV10", "definition": "The energy of saddle 2 less that of intermediate 1. It's the path's largest rise from a minimum to a later saddle.", "eV": {"r²SCAN+rVV10": 0.83, "optB88-vdW": 0.77, "rev-vdW-DF2": 0.73, "RPBE": 0.63}, "agreement": "The slab's 3 methods with dispersion span 0.10 eV, or 12% of r²SCAN+rVV10's value."}, {"quantity": "reaction energy with all the products on the surface, from the reactants apart", "eV": {"r²SCAN+rVV10": -2.05, "optB88-vdW": -1.98, "rev-vdW-DF2": -1.94, "RPBE": 0.59}, "agreement": "The slab's 3 methods with dispersion agree on the sign, and span 0.11 eV, or 5% of r²SCAN+rVV10's value. RPBE, without dispersion, has the opposite sign to r²SCAN+rVV10."}], "states": [{"state": "saddle 1", "is": "a saddle", "energy_eV": -1.58, "lengths_Å": {"Hf97–O129": 2.18, "Hf97–Ti73": 3.46, "O129–Ti73": 2.01}, "imaginary_wavenumber_per_cm": 64, "bonded_neighbours_Å": {"Ti73": "O129 2.01, 8 Si at 2.62 to 2.95", "Hf97": "O129 2.18, 9 C at 2.39 to 2.73, Si83 3.19, Si93 3.19", "O129": "C128 1.42, Ti73 2.01, Hf97 2.18"}, "bader_charges_e": {"Ti73": 1.42, "Hf97": 2.2, "O129": -1.26, "sum over the atoms from the gas": -0.28}, "work_function_eV": 3.0, "dipole_e_Å": 0.76, "other_bonds_since_the_reactants": "Ti77–C113, Ti79–C124, Ti79–H126, Si83–Hf97 and Si93–Hf97 formed"}, {"state": "the settled product", "bonded_neighbours_Å": {"Ti73": "8 Si at 2.51 to 2.87", "Hf97": "C124 2.31, C103 2.48, C115 2.52, C114 2.52, C116 2.53, C112 2.56, C111 2.56, Si93 2.64, Si83 2.67", "O129": "C128 1.43, Si86 1.81, Ti78 2.19"}, "bader_charges_e": {"Ti73": 1.22, "Hf97": 1.8, "O129": -1.4}, "work_function_eV": 3.32, "dipole_e_Å": 0.48}], "notes_on_the_results": {"doubts": ["By the path's end, Si82–Si94 and Si83–Si95 parted too. The energies include that.", "At saddle 1 none of the step's own bonds is clearly forming or breaking: each is either well beyond a bond's length or little changed by the unstable mode, in which H108 moves most. So it's either a very loose saddle or that of another motion on the way, such as a group's turning. Values that rest on it are this path's, and a better path may lie lower.", "At saddle 2 none of the step's own bonds is clearly forming or breaking: each is either well beyond a bond's length or little changed by the unstable mode, in which O129 moves most. So it's either a very loose saddle or that of another motion on the way, such as a group's turning. Values that rest on it are this path's, and a better path may lie lower."]}}, {"sort": "scission of its Hf–Me bond", "equation": "Hf(MeCp)₂Me(OMe) → Hf(MeCp)₂(OMe)* + Me*", "reacting_bonds": {"where_the_path's_search_began": "with the molecule's Hf brought to a Si atom bonded to two Si and four Ti, and its C to a Ti atom bonded to eight Si and two Ti", "bonds_to_break": ["Hf97–C124"], "pairs_that_the_search_drew_together": ["Hf97–Si81", "C124–Ti77"]}, "outcome": "Two saddles were found on the path.", "doubts": ["Some of these results are doubtful; see the notes after them."], "values": [{"quantity": "barrier, from the bound molecule to the highest saddle", "eV": {"r²SCAN+rVV10": 0.32, "optB88-vdW": 0.3, "rev-vdW-DF2": 0.31, "RPBE": 0.47}, "agreement": "The slab's 3 methods with dispersion span 0.02 eV, or 6% of r²SCAN+rVV10's value."}, {"quantity": "energy of the highest saddle, from the reactants apart", "eV": {"r²SCAN+rVV10": -1.48, "optB88-vdW": -1.51, "rev-vdW-DF2": -1.4, "RPBE": 1.1}, "agreement": "The slab's 3 methods with dispersion agree on the sign, and span 0.11 eV, or 7% of r²SCAN+rVV10's value. RPBE, without dispersion, has the opposite sign to r²SCAN+rVV10."}, {"quantity": "reaction energy with all the products on the surface, from the reactants apart", "eV": {"r²SCAN+rVV10": -2.63, "optB88-vdW": -2.58, "rev-vdW-DF2": -2.52, "RPBE": 0.01}, "agreement": "The slab's 3 methods with dispersion agree on the sign, and span 0.11 eV, or 4% of r²SCAN+rVV10's value."}], "notes": ["In optB88-vdW the atoms' moments differ much from r²SCAN+rVV10's in the path's end.", "In rev-vdW-DF2 the atoms' moments differ much from r²SCAN+rVV10's in the path's end.", "In RPBE the atoms' moments differ much from r²SCAN+rVV10's in the path's end."], "states": [{"state": "saddle 1", "is": "a saddle", "energy_eV": -1.48, "lengths_Å": {"Hf97–C124": 2.41, "C124–Ti77": 2.23}, "imaginary_wavenumber_per_cm": 59, "bonded_neighbours_Å": {"Ti77": "H125 2.07, H126 2.09, C124 2.23, 8 Si at 2.61 to 2.99", "Si81": "Si58 2.53, Si90 2.65, Si93 2.69, Si94 2.89, Ti49 2.55, Ti77 2.68, Ti74 2.76, Ti73 2.78, Hf97 3.30", "Hf97": "O129 2.18, 9 C at 2.41 to 2.70, Si94 3.11, Si81 3.30", "C124": "H127 1.09, H126 1.11, H125 1.12, Ti77 2.23, Hf97 2.41"}, "bader_charges_e": {"Ti77": 1.33, "Si81": -0.66, "Hf97": 2.19, "C124": -0.57, "sum over the atoms from the gas": -0.25}, "work_function_eV": 3.02, "dipole_e_Å": 0.74, "other_bonds_since_the_reactants": "Ti74–O129, Ti77–H125, Ti77–H126 and Si94–Hf97 formed"}, {"state": "the path's end", "is": "a minimum", "energy_eV": -2.63, "lengths_Å": {"Hf97–C124": 4.47, "Hf97–Si81": 2.65, "C124–Ti77": 2.78}, "bonded_neighbours_Å": {"Ti77": "8 Si at 2.55 to 2.88", "Si81": "Si58 2.54, Si94 2.66, Si90 2.79, Si93 2.85, Ti49 2.56, Ti77 2.71, Ti74 2.75, Ti73 2.82, Hf97 2.65", "Hf97": "O129 2.08, C111 2.49, C102 2.50, C103 2.52, C101 2.53, C98 2.57, C99 2.60, Si81 2.65, Si94 2.70", "C124": "H126 1.09, H125 1.10, H127 1.13, Si91 1.94"}, "bader_charges_e": {"Ti77": 1.24, "Si81": -0.79, "Hf97": 1.89, "C124": -0.7, "sum over the atoms from the gas": -0.84}, "moments_muB": {"cell": 1.3, "Ti77": 0.03, "Si81": 0.0, "Hf97": 0.0, "C124": 0.0}, "work_function_eV": 3.26, "dipole_e_Å": 0.53, "other_bonds_since_the_reactants": "Ti74–O129, Ti78–C114, Si87–Si92, Si91–C124 and Si94–Hf97 formed, and Si83–Si95, Hf97–C112, Hf97–C114 and Hf97–C115 parted"}], "notes_on_the_results": {"doubts": ["By the path's end, Si83–Si95 parted too. The energies include that.", "At saddle 2 none of the step's own bonds is clearly forming or breaking: each is either well beyond a bond's length or little changed by the unstable mode, in which H127 moves most. So it's either a very loose saddle or that of another motion on the way, such as a group's turning. Values that rest on it are this path's, and a better path may lie lower."]}}], "rates": {"about": "Rates are by transition-state theory, from each named method's energies on r²SCAN+rVV10's structures, with a value for each temperature. The spread is the range of the methods' logarithms. rev-vdW-DF2 and optB88-vdW are close kin, so their agreement shows little. Gases are ideal, with their translation, rigid rotation, symmetry number and spin. Calculated vibrations are r²SCAN+rVV10's harmonic ones, of the whole molecule and of the surface's light atoms that it engages. A small imaginary one counts as real, and any under 50 cm⁻¹ is raised to that. Estimated vibrations come from a rule of ours, which turns a gas's rigid motions into soft vibrations and is fitted to calculated ones, so their prefactors are only typical ones. On 919 calculated states, most of them outside that fit, it misses the free energy's thermal part by 12% on average (about 13-fold in a rate at 280 °C), and by far more with bulky ligands, so it's shifted to match a like calculated state where there is one. Every site is taken to cover 0.2 nm², to match the calculated one, to ignore its neighbours and to trap each molecule that strikes it while it's empty. Desorption follows from that by detailed balance. “At once” marks a constant over kT/h, about 10¹³ s⁻¹, where this theory fails and no spread is given. A reaction's rate is how fast an unreacted site is converted for good, if that were its only reaction. A product can fall back until its by-product leaves, or until a further step uses it up, which is assumed to take a second. Only the time that a site spends unreacted is counted, so a rate can exceed that step's. An H atom that splits off an arriving molecule on a metal is assumed not to return. The rate includes the wait for a molecule, so it can't exceed the collisions, and methods that all reach that limit may still differ on the barrier. Tunnelling, other conformers and a weakly bound molecule's free gliding are left out, so the spread isn't the whole error. These are single steps on an ideal face, and not rates of growth.", "celsius": [150, 250, 350, 450], "gas_pressure_Pa": 10, "log10_collisions_with_a_site_per_second": [4.1, 4.1, 4.0, 4.0], "the_whole_molecule": {"vibrations": "calculated", "entropy_of_adsorption_J_per_mol_K_at_250_C_and_1_bar": -262, "desorption": {"log10_prefactor_per_second_at_250_C": 21.5, "arrhenius_activation_energy_eV_at_250_C": {"r²SCAN+rVV10": 1.72, "rev-vdW-DF2": 1.63, "optB88-vdW": 1.73}, "log10_rate_constant_per_second": {"r²SCAN+rVV10": [1.0, 4.9, 7.6, 9.5], "rev-vdW-DF2": [2.1, 5.8, 8.3, 10.1], "optB88-vdW": [0.9, 4.9, 7.5, 9.4], "spread": [1.2, 0.9, 0.8, 0.7]}}, "log10_share_of_sites_taken_if_it_did_not_react": {"r²SCAN+rVV10": [0.0, -0.9, -3.6, -5.5], "rev-vdW-DF2": [0.0, -1.8, -4.3, -6.1], "optB88-vdW": [0.0, -0.9, -3.5, -5.4], "spread": [0.0, 0.9, 0.8, 0.7]}}, "reactions": [{"equation": "Hf(MeCp)₂Me(OMe) → C₁₄H₁₉HfO* + H*, by C–H scission", "note": "By r²SCAN+rVV10 at 250 °C its H could return within a second, so its rate holds only if that H is carried off.", "vibrations": "calculated and estimated", "over_its_transition_state_from_the_bound_molecule": {"log10_prefactor_per_second_at_250_C": 12.6, "arrhenius_activation_energy_eV_at_250_C": {"rev-vdW-DF2": 0.22, "optB88-vdW": 0.22}, "log10_rate_constant_per_second": {"r²SCAN+rVV10": [10.2, 10.6, 10.9, 11.2], "rev-vdW-DF2": [10.0, 10.5, 10.8, 11.1], "optB88-vdW": [10.0, 10.5, 10.8, 11.0], "spread": [0.1, 0.1]}}, "log10_reverse_rate_constant_per_second": {"r²SCAN+rVV10": [5.3, 6.5, 7.3, 7.8], "rev-vdW-DF2": [5.5, 6.6, 7.4, 7.9], "optB88-vdW": [5.7, 6.8, 7.6, 8.1], "spread": [0.4, 0.3, 0.3, 0.3]}, "log10_chance_that_a_colliding_molecule_reacts_before_it_leaves": {"r²SCAN+rVV10": [0.0, 0.0, 0.0, 0.0], "rev-vdW-DF2": [0.0, 0.0, 0.0, 0.0], "optB88-vdW": [0.0, 0.0, 0.0, 0.0], "spread": [0.0, 0.0, 0.0, 0.0]}, "log10_rate_per_site_per_second_if_it_were_the_only_reaction": {"r²SCAN+rVV10": [4.0, 4.0], "rev-vdW-DF2": [4.0, 4.0], "optB88-vdW": [4.0, 4.0]}}, {"equation": "Hf(MeCp)₂Me(OMe) → Hf(MeCp)₂Me* + OMe*", "note": "By r²SCAN+rVV10 at 250 °C its product mostly falls back, so its rate rests on the assumed further step, and would be higher if that is quicker, as when its parts move apart on the metal or one of them desorbs.", "vibrations": "calculated", "over_its_transition_state_from_the_bound_molecule": {"log10_prefactor_per_second_at_250_C": 12.6, "log10_rate_constant_per_second": {"r²SCAN+rVV10": [10.2, 10.6, 10.9, 11.2], "rev-vdW-DF2": [10.0, 10.5, 10.8, 11.1], "optB88-vdW": [9.9, 10.4, 10.8, 11.0], "spread": [0.3, 0.1]}}, "log10_rate_per_site_per_second_if_it_were_the_only_reaction": {"rev-vdW-DF2": [4.0, 2.3, -0.7, -2.8], "optB88-vdW": [3.8, 2.6, -0.4, -2.6]}}, {"equation": "Hf(MeCp)₂Me(OMe) → Hf(MeCp)₂(OMe)* + Me*", "note": "By r²SCAN+rVV10 at 450 °C its product mostly falls back, so its rate rests on the assumed further step, and would be higher if that is quicker, as when its parts move apart on the metal or one of them desorbs.", "vibrations": "calculated and estimated", "over_its_transition_state_from_the_bound_molecule": {"log10_prefactor_per_second_at_250_C": 12.7, "log10_rate_constant_per_second": {"r²SCAN+rVV10": [8.9, 9.7, 10.2, 10.5], "rev-vdW-DF2": [9.1, 9.8, 10.2, 10.6], "optB88-vdW": [9.2, 9.8, 10.3, 10.6], "spread": [0.3, 0.1, 0.1, 0.1]}}, "log10_rate_per_site_per_second_if_it_were_the_only_reaction": {"r²SCAN+rVV10": [4.0], "rev-vdW-DF2": [3.7, 1.2], "optB88-vdW": [3.9, 1.7]}}]}, "notes_on_the_results": {"doubts": ["This four-layer slab takes a slight (2×1) distortion, which is calculated and not a measured one.", "The lowest pose, at -2.48 eV in r²SCAN+rVV10, has one of the molecule's own bonds open. It isn't taken as the bound molecule, as a reaction's path opens such a bond on its way. That can be easy, and a molecule that settles in that pose is held more firmly, and may face higher barriers, than is given."]}, "run_times": ["placing of the adsorbate's starts, by geometry alone: 9 s on 4 vCPUs (Intel Xeon).", "relaxations with a learned potential, and not DFT, 2 runs (132 atoms): 1 to 33 s each on one shared H100.", "anneals by molecular dynamics, and relaxations with a learned potential, and not DFT, 4 runs (132 atoms): 32 to 74 s each on one shared H100.", "search for poses with the learned potential PET-MAD-S 1.6.0 and D3 (132 atoms): 1,336 s on 16 vCPUs (AMD EPYC).", "r²SCAN+rVV10 relaxation, with the learned potential PET-MAD choosing the steps, 10 runs (96 to 132 atoms): 231 to 4,261 s each on 16 vCPUs (AMD EPYC, Intel Xeon).", "r²SCAN+rVV10 single point, with a search for lower electronic states, 22 runs (96 to 132 atoms): 1,222 to 4,672 s each on 16 vCPUs (AMD EPYC, Intel Xeon).", "r²SCAN+rVV10 relaxation of a molecule in the DFT code, with the learned potential PET-MAD choosing the steps (36 atoms): 74 s on 16 vCPUs (AMD EPYC).", "r²SCAN+rVV10 single point of a molecule in the DFT code, with a search for lower electronic states (36 atoms): 57 s on 16 vCPUs (AMD EPYC).", "search for the step's paths with the learned potential PET-MAD and D3(BJ), 3 runs (132 atoms): 3,906 to 4,674 s each on 32 vCPUs (AMD EPYC, Intel Xeon).", "r²SCAN+rVV10 search for saddles and their ends in the DFT code, with the learned potential PET-MAD choosing the steps, 3 runs (132 atoms): 1,721 to 8,743 s each on 32 vCPUs (AMD EPYC, Intel Xeon).", "r²SCAN+rVV10 search for saddles and their ends in the DFT code, with the learned potential PET-MAD choosing the steps, 5 runs (132 atoms): 2,465 to 10,110 s each on 16 vCPUs (AMD EPYC, Intel Xeon).", "r²SCAN+rVV10 relaxation, with the learned potential PET-MAD choosing the steps (132 atoms): 2,721 s on 32 vCPUs (Intel Xeon).", "r²SCAN+rVV10 single point, with a search for lower electronic states (132 atoms): 1,334 s on 32 vCPUs (Intel Xeon).", "rev-vdW-DF2 single point of a molecule in the DFT code, with a search for lower electronic states (36 atoms): 27 s on 16 vCPUs (AMD EPYC).", "optB88-vdW single point of a molecule in the DFT code, with a search for lower electronic states (36 atoms): 40 s on 16 vCPUs (Intel Xeon).", "RPBE single point of a molecule in the DFT code, with a search for lower electronic states (36 atoms): 17 s on 16 vCPUs (AMD EPYC).", "rev-vdW-DF2 single point, with a search for lower electronic states, 3 runs (96 to 132 atoms): 304 to 1,820 s each on 16 vCPUs (AMD EPYC, Intel Xeon).", "optB88-vdW single point, with a search for lower electronic states, 3 runs (96 to 132 atoms): 576 to 1,097 s each on 16 vCPUs (AMD EPYC, Intel Xeon).", "RPBE single point, with a search for lower electronic states, 3 runs (96 to 132 atoms): 419 to 2,619 s each on 16 vCPUs (AMD EPYC, Intel Xeon).", "rev-vdW-DF2 single points on 5 structures in the DFT code, with a search for lower electronic states (132 atoms): 3,631 s on 32 vCPUs (Intel Xeon).", "optB88-vdW single points on 5 structures in the DFT code, with a search for lower electronic states (132 atoms): 1,365 s on 32 vCPUs (AMD EPYC).", "RPBE single points on 5 structures in the DFT code, with a search for lower electronic states (132 atoms): 2,095 s on 32 vCPUs (Intel Xeon).", "rev-vdW-DF2 single points on 5 structures in the DFT code, with a search for lower electronic states, 2 runs (132 atoms): 3,316 to 4,585 s each on 16 vCPUs (AMD EPYC, Intel Xeon).", "optB88-vdW single points on 5 structures in the DFT code, with a search for lower electronic states, 2 runs (132 atoms): 2,835 to 10,272 s each on 16 vCPUs (AMD EPYC, Intel Xeon).", "RPBE single points on 5 structures in the DFT code, with a search for lower electronic states, 2 runs (132 atoms): 2,496 to 5,353 s each on 16 vCPUs (AMD EPYC, Intel Xeon).", "r²SCAN+rVV10 search for saddles and their ends in the DFT code, with the learned potential PET-MAD choosing the steps (132 atoms): 264 s on one H100.", "r²SCAN+rVV10 force constants by finite differences in the DFT code, 44 runs (36 to 132 atoms): 565 to 9,254 s each on 16 vCPUs (AMD EPYC, Intel Xeon)."]}